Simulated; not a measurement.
{"formula": "ScNb(PO4)2(SO4)", "space_group": "Cc", "property": "effective masses", "method": {"name": "r²SCAN without spin–orbit coupling or phonons, as the bare bands' conductivity masses, averaged over each edge's carriers at 300 K", "program": "The DFT code and BoltzTraP2 26.3.1"}, "notes": ["A carrier's mass is the harmonic mean over directions.", "The distance to the next band is the least at one k-point, among the states within 0.1 eV of the edge.", "Values are capped at 50 mₑ. A heavier mass is only rough, and the interpolation's noise can make it far too light.", "Coordinates of k are in the reciprocal axes of the conventional cell.", "The remaining notes are on the crystal's structure and ground state.", "In a wide-gap oxide of Ti, V, Nb, Ta, Mo or W, the gap in r²SCAN is typically 0 to 15% below the measured edge of absorption, by our tests."], "caution": "Some of these results are doubtful; see the notes after them.", "values": {"electron_mass_mₑ": 4.8, "electron_masses_by_direction_mₑ": {"along c": 2.6, "along b": 4.1, "normal to the bc plane": "over 50"}, "electron_density_of_states_mass_mₑ": 6.0, "effective_density_of_conduction_states_at_300_K_per_cm3": 3.7e+20, "conduction_bottom_at": "zone-boundary point k = (1, 0, 0)", "distance_to_the_next_conduction_band_eV": 0.07, "hole_mass_mₑ": 4.9, "hole_masses_by_direction_mₑ": {"along c": 2.1, "along b": 10, "normal to the bc plane": 26}, "hole_density_of_states_mass_mₑ": 5.3, "effective_density_of_valence_states_at_300_K_per_cm3": 3.1e+20, "valence_top_at": "zone-boundary point k = (1, 0, 0)", "distance_to_the_next_valence_band_eV": 0.2}, "structure": {"cell": {"a": 15.197, "b": 8.767, "c": 9.081, "beta": 124.87}, "sites": [["Sc", "4a", -0.0062, 0.2487, -0.0106], ["Nb", "4a", 0.2137, 0.2601, 0.6395], ["P", "4a", 0.1073, 0.469, 0.8155], ["P", "4a", 0.4616, 0.3885, 0.8085], ["S", "4a", 0.2469, 0.0957, 0.3241], ["O", "4a", 0.053, 0.3593, 0.8646], ["O", "4a", 0.034, 0.4347, 0.1552], ["O", "4a", 0.0663, 0.1876, 0.4713], ["O", "4a", 0.1502, 0.1646, 0.1742], ["O", "4a", 0.1876, 0.4266, 0.4808], ["O", "4a", 0.1824, 0.3759, 0.7799], ["O", "4a", 0.2559, 0.1194, 0.4941], ["O", "4a", 0.2425, 0.0734, 0.7972], ["O", "4a", 0.3395, 0.1546, 0.3338], ["O", "4a", 0.3653, 0.305, 0.7942], ["O", "4a", 0.459, 0.4455, 0.3451], ["O", "4a", 0.4521, 0.3606, 0.6375]], "relaxed_in": "r²SCAN", "starting_structure": "a calculated one from the Materials Project"}, "ground_state": {"method": "r²SCAN", "program": "dft", "energy_above_hull_meV_per_atom": 29, "magnetic_order": "none"}, "notes_on_the_results": {"notes": ["Electrons, whose edge lies at the zone-boundary point k = (1, 0, 0): 2.61 mₑ along c, 4.13 along b and 360 normal to the bc plane, with a harmonic mean of 4.77. Their density-of-states mass, with all bands and valleys, is 6.00 mₑ. At the edge's own wavevector, the next band lies 0.29 eV higher. Among the states within 0.1 eV of the edge, that vertical distance falls to about 0.07 eV."], "on_the_method": {"known_error": "We have no test on bands as narrow as its electrons' and holes', whose masses depend strongly on the functional, and whose real carriers often hop as small polarons."}}, "run_times": {"this_property": ["r²SCAN single point with band energies, 5 runs (34 atoms, 3×3×3 k-mesh): from 27 s (bands at 37 k-points) to 1.7 min (bands at 320 k-points) on 16 vCPUs (AMD EPYC), summing to 5.8 min.", "BoltzTraP2, band interpolation and Boltzmann transport (34 atoms, 11 bands, 406 irreducible k-points): 5 s on 4 vCPUs (Intel Xeon).", "Together these used 93 vCPU-minutes."]}}